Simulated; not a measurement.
{"formula": "Zr6Ru5Cu", "space_group": "Immm", "property": "Bader charges", "method": {"name": "r²SCAN, with Bader's analysis of the density", "program": "our DFT code", "known_error": "In our tests on over 100 crystals, our DFT code's and VASP's mean charges of an element differed by 0.01 e in the median, and by about 0.3 e at most, in perchlorates, where our DFT code's match a calculation with all the electrons."}, "notes": ["Sites are numbered by element in the order of the structure's list, and are given only where an element's atoms differ by 0.05 e or more.", "A Bader charge is not an oxidation state: in a salt it's usually smaller, and in an alloy it also counts how the atoms share the space.", "Our own script averages the atoms' charges, and gives any maximum of the density on a bond between two like atoms of a non-metal or metalloid to those atoms.", "Electrons between the atoms, as in an electride, count as an atom's unless the density has a maximum there."], "structure": {"cell": {"a": 4.616, "b": 6.497, "c": 13.871}, "sites": [["Zr", "4g", 0, 0.2495, 0], ["Zr", "8l", 0, 0.2496, 0.333], ["Ru", "2b", 0, 0.5, 0.5], ["Ru", "4i", 0, 0, 0.1666], ["Ru", "4j", 0.5, 0, 0.3332], ["Cu", "2c", 0.5, 0.5, 0]], "relaxed_in": "r²SCAN", "starting_structure": "a calculated one from the Alexandria database"}, "values": {"mean_charges_e": {"Zr": 1.51, "Ru": -1.64, "Cu": -0.88}, "charges_of_unlike_sites_e": {"Ru1": -1.71, "Ru2": -1.53, "Ru3": -1.72}, "mean_basin_volumes_Å3": {"Zr": 13.4, "Ru": 22.1, "Cu": 16.7}}, "ground_state": {"method": "r²SCAN", "program": "our DFT code", "energy_above_hull_meV_per_atom": 22, "magnetic_order": "none"}, "run_times": {"this_property": ["Our DFT code, r²SCAN single point with Bader charges (12 atoms, 480 k-points): 15 s on 16 vCPUs (AMD EPYC)."]}}